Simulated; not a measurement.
{"formula": "Cs3Rb3CaCl8", "space_group": "R-3m", "property": "electric field gradients and quadrupole couplings", "method": {"name": "r²SCAN+rVV10", "program": "dft", "known_error": "In our tests on 74 crystals, 83 quadrupole couplings of various elements lay typically 10% from the measured ones, and within 25% four times in five, though small ones can be far off."}, "notes": ["The gradients are for atoms at rest. Vzz is the tensor's principal value of largest size. A coupling is the size of eQVzz/h, for the isotope's tabulated quadrupole moment Q (Stone, IAEA, INDC(NDS)-0833, 2021). A site's number counts its element's sites in the structure's order.", "The remaining notes are on the crystal's structure and ground state.", "The gap of a halide in r²SCAN+rVV10 is typically 25 to 35% too narrow, by our tests."], "values": {"sites": {"Cs": {"Vzz_1e21_V_per_m2": -7.37, "asymmetry": 0.72, "isotope": "133Cs", "quadrupole_coupling_size_MHz": 0.611, "highest_NQR_line_MHz": 0.124}, "Rb": {"Vzz_1e21_V_per_m2": 3.32, "asymmetry": 0.52, "isotope": "87Rb", "quadrupole_coupling_size_MHz": 10.7, "highest_NQR_line_MHz": 5.6}, "Ca": {"Vzz_1e21_V_per_m2": 0.192, "asymmetry": 0.0, "isotope": "43Ca", "quadrupole_coupling_size_MHz": 0.19, "highest_NQR_line_MHz": 0.041}, "Cl1": {"Vzz_1e21_V_per_m2": 0.25, "asymmetry": 0.0, "Vzz_axis": "along c", "isotope": "35Cl", "quadrupole_coupling_size_MHz": 0.5, "highest_NQR_line_MHz": 0.25}, "Cl2": {"Vzz_1e21_V_per_m2": 1.85, "asymmetry": 0.16, "Vzz_axis": "towards a neighbouring Ca", "isotope": "35Cl", "quadrupole_coupling_size_MHz": 3.65, "highest_NQR_line_MHz": 1.83}}}, "structure": {"cell": {"a": 9.254, "c": 23.723}, "sites": [["Cs", "9d", 0.5, 0, 0.5], ["Rb", "9e", 0.5, 0, 0], ["Ca", "3a", 0, 0, 0], ["Cl", "6c", 0, 0, 0.2559], ["Cl", "18h", 0.1417, 0.8583, 0.0664]], "relaxed_in": "r²SCAN+rVV10", "starting_structure": "a calculated one from the Alexandria database"}, "ground_state": {"method": "r²SCAN+rVV10", "program": "dft", "energy_above_hull_meV_per_atom": 40, "magnetic_order": "none"}, "notes_on_the_results": {"notes": ["By Löwdin's projections, Cl1's p orbital along the axis of Vzz holds 1.88 electrons, and the two across it 1.88 each on average; Cl2's p orbital along the axis of Vzz holds 1.87 electrons, and the two across it 1.88 each on average. These counts move charge from anions to cations, so they compare only between sites with like neighbours, and to about 0.03 electron. In our tests an imbalance of under 0.2 electron followed the gradient poorly."]}, "run_times": {"this_property": ["r²SCAN+rVV10 single point with electric field gradients (15 atoms, 4×4×4 k-mesh): 40 s on 4 vCPUs (Intel Xeon).", "r²SCAN+rVV10 single point (15 atoms, 4×4×4 k-mesh): 54 s on 4 vCPUs (Intel Xeon).", "Together these used 6.3 vCPU-minutes."]}}